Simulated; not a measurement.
{"formula": "Zn2GeO4", "space_group": "R-3", "property": "surface energy and band edges", "of": {"face": "(2 1 -3 1)", "termination": "Zn, with Zn at 0.12 Å and O at 0.31 Å beneath it as cut"}, "method": {"name": "r²SCAN on a slab, with HSE06 for the band edges that are marked so", "program": "dft", "known_error": "In our tests on ten faces, ionisation energies were on average 0.4 eV off in HSE06 and 0.8 in r²SCAN, and up to 1.1 and 1.7 too low (MgO), and seven faces' affinities 0.3 and 0.4 eV off on average, and up to 0.9 and 1.2; the surface energy is untested."}, "notes": ["The band edges are the crystal's own, and leave out the face's states in the gap.", "The cut breaks 12.0 Zn–O (1.94 to 1.98 Å) bonds per nm², for the two new faces together.", "The slab is bare and stoichiometric. A learned potential (PET-OMat) chose its cut and starting positions, from which r²SCAN relaxed it, with its middle held. A reconstruction may have been missed.", "The remaining notes are on the crystal's structure and ground state.", "A real form can lie above another if it is made at high pressure or temperature. DFT can also misrank two forms, as r²SCAN puts rutile above anatase, and hcp Co above bcc.", "The gap in r²SCAN is typically 20 to 30% too narrow, by our tests."], "caution": "Some of these results are doubtful; see the notes after them.", "structure": {"cell": {"a": 14.249, "c": 9.516}, "sites": [["Zn", "18f", 0.0215, 0.2117, 0.0843], ["Zn", "18f", 0.0243, 0.2152, 0.4172], ["Ge", "18f", 0.0196, 0.2143, 0.7498], ["O", "18f", 0.0027, 0.3279, 0.7485], ["O", "18f", 0.0842, 0.2088, 0.9037], ["O", "18f", 0.0877, 0.2106, 0.5976], ["O", "18f", 0.1015, 0.2142, 0.2501]], "relaxed_in": "r²SCAN", "starting_structure": "a measured one from the Crystallography Open Database", "slab": {"atoms": 210, "thickness_A": 20.9, "surface_cell": {"a": 8.82, "b": 15.12, "gamma": 87.2}}}, "values": {"surface_energy_J_per_m2": 1.02, "ionisation_energy_eV": 7.41, "electron_affinity_eV": 4.68, "ionisation_energy_hse06_eV": 8.31, "electron_affinity_hse06_eV": 4.25, "gap_at_face_eV": 2.11, "filled_surface_states_above_valence_top_eV": 0.62, "tensile_surface_stress_averaged_over_directions_N_per_m": 0.2, "outer_atoms_move_out_from_slab_middle_A": {"Zn": -0.93}}, "ground_state": {"method": "r²SCAN", "program": "dft", "energy_above_hull_meV_per_atom": 8, "magnetic_order": "none"}, "notes_on_the_results": {"notes": ["Relaxing moves Zn atoms by up to 1.2 Å, so the values are of a face that has rearranged, and may no longer end as it was cut.", "The remaining notes are on the crystal's structure and ground state.", "The crystal lies 8 meV per atom above another structure of this formula, one from Alexandria in space group P4_122."]}, "run_times": {"this_property": ["The learned potential PET-OMat, first guess at the structure, which DFT may not use (42 atoms): 10 s on 4 vCPUs (AMD EPYC).", "The learned potential PET-OMat, screening and relaxations of candidate slabs, 4 runs: from 2.4 min (at most 128 atoms, 1 face) to 11 min (at most 200 atoms, 6 faces) on 16 vCPUs (Intel Xeon), summing to 24 min.", "r²SCAN relaxation in a fixed cell, 6 runs (4 k-points, cell with vacuum): from 45 s (84 atoms, 5 steps) to 3.5 min (210 atoms, 6 steps) on 16 vCPUs (AMD EPYC), summing to 11 min.", "r²SCAN single point, 17 runs: from 13 s (42 atoms, 36 k-points) to 11 min (126 atoms, 49 k-points, cell with vacuum) on 16 vCPUs (AMD EPYC), summing to 38 min.", "r²SCAN single point with band energies, 4 runs: from 9 s (42 atoms, 3×3×3 k-mesh, bands at 1 k-point) to 5.0 min (210 atoms, 6 k-points, bands at 17 k-points, cell with vacuum) on 16 vCPUs (AMD EPYC), summing to 11 min.", "HSE06 single point (42 atoms, 3×3×3 k-mesh): 47 s on 16 vCPUs (AMD EPYC).", "HSE06 single point, 2 runs (cell with vacuum): 32 min (84 atoms, 4 k-points) and 57 min (126 atoms, 2 k-points) on 32 vCPUs.", "HSE06 single point (84 atoms, 4 k-points, cell with vacuum): 1.8 h on 16 vCPUs (AMD EPYC).", "Together these used 99 vCPU-hours.", "These runs were for 4 cuts of its faces together."]}}